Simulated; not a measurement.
{"formula": "ZnMoN2", "space_group": "P6_3mc", "property": "relaxed structure and formation energy", "method": {"name": "r²SCAN", "program": "dft", "known_error": "On compounds other than oxides and halides in our tests, it missed measured formation enthalpies by 0.06 eV per atom and volumes by 1.6% on average. Its competing phases and elements may have used any of our builds. Put on one zero, their energies agreed within 0.13 meV per atom in nine of ten, but about one magnetic run in fifty ended in another state."}, "notes": ["A learned potential took the relaxation's first steps, and DFT finished it. No distortion of lower symmetry was looked for, except any that an order of spins or orbitals brings, so the crystal may be unstable against one.", "The hull is built from a list of measured and predicted phases of these elements, in the same method. Most of those were relaxed by a learned potential and then loosely by DFT, which in a few left the potential's cell as it was.", "In our tests the cohesive energies of 22 transition metals missed by 0.4 eV per atom on average, and a compound carries its elements' errors in proportion.", "A label such as N1 counts that element's sites, in the structure's order.", "The formation energy is relative to hcp Zn, bcc Mo and N₂ molecules.", "The relaxed crystal is itself among the listed phases, one from the Materials Project."], "caution": "Some of these results are doubtful; see the notes after them.", "values": {"formation_energy_eV_per_atom": -0.431, "energy_above_hull_meV_per_atom": 8, "cohesive_energy_eV_per_atom": 4.6, "band_gap_eV": 0.07, "gap_is_direct": false, "least_direct_gap_eV": 1.47, "density_g_per_cm3": 7.49, "volume_Å3_per_atom": 10.5, "magnetic_order": "none", "dimensions_of_bonding": 3, "is_polar": true, "nearest_neighbours_Å": {"Zn–N": 1.88, "Mo–N": 2.07}, "neighbours": {"Zn": "4 N (1 at 1.88 and 3 at 2.12 Å) and 1 Mo at 2.62 Å [ZnN₄, with angles of 87 and 127°]", "Mo": "6 N (3 at 2.07 and 3 at 2.15 Å), 1 Zn at 2.62 Å and 6 Mo at 2.92 Å [MoN₆ trigonal prism]", "N1": "3 Zn at 2.12 Å and 3 Mo at 2.15 Å", "N2": "1 Zn at 1.88 Å and 3 Mo at 2.07 Å"}, "shortest_distances_of_other_pairs_Å": {"Zn–Zn": 2.92}, "lowest_mixture_of_other_formulas": [{"formula": "Zn3MoN4", "space_group": "Pmn2_1", "share_of_atoms": 0.571, "formation_energy_eV_per_atom": -0.358, "structure_is_from": "the Materials Project"}, {"formula": "Mo5N6", "space_group": "P6_3/mcm", "share_of_atoms": 0.393, "formation_energy_eV_per_atom": -0.595, "structure_is_by_analogy": true}, {"formula": "Zn", "share_of_atoms": 0.036}], "energy_above_that_mixture_meV_per_atom": 8}, "structure": {"cell": {"a": 2.915, "c": 11.409}, "sites": [["Zn", "2b", "1/3", "2/3", 0], ["Mo", "2b", "1/3", "2/3", 0.2294], ["N", "2b", "1/3", "2/3", 0.6125], ["N", "2b", "1/3", "2/3", 0.8355]], "relaxed_in": "r²SCAN", "before_relaxation": {"source": "a calculated one from the Materials Project", "space_group": "P6_3mc", "cell": {"a": 2.919, "c": 11.431}, "sites": [["Zn", "2b", "1/3", "2/3", 0], ["Mo", "2b", "1/3", "2/3", 0.2294], ["N", "2b", "1/3", "2/3", 0.6127], ["N", "2b", "1/3", "2/3", 0.8353]]}}, "notes_on_the_results": {"notes": ["With a gap as narrow as this crystal's, r²SCAN can put the wrong valley lowest, as it does in Ge.", "Through its 4 N, Zn shares a face with 1 Mo, and corners with 6 Zn (Zn–N–Zn 87°) and 9 Mo. Through its 6 N, Mo shares a face with 1 Zn, edges with 6 Mo, and corners with 9 Zn.", "Another structure of this formula, one built by analogy with a form of MgMoN₂, in space group P6_3/mmc, lies 15 meV per atom above the crystal.", "No lower state came from starting with parallel spins.", "The band gap is indirect, from Γ to a point near k = (0.16, 0.16, 0). The least direct gap lies at a point near k = (0.09, 0.08, 0). Here k is in the reciprocal axes of the conventional cell.", "In r²SCAN, a gap as narrow as this crystal's is often half the real one, or less."]}, "run_times": {"relaxation_and_ground_state": ["The learned potential PET-MAD, first guess at the structure, which DFT may not use (8 atoms): 10 s on 4 vCPUs (Intel Xeon).", "r²SCAN single point, 6 runs (8 atoms): from 4 s (432 k-points, light settings) to 11 s (128 k-points, spin-polarised) on 4 vCPUs, summing to 44 s.", "r²SCAN relaxation (8 atoms, 300 k-points, 6 steps): 7 s on 4 vCPUs (AMD EPYC 9R45).", "r²SCAN single point with band energies, 3 runs (8 atoms, 363 k-points): from 6 s (bands at 14 k-points) to 13 s (bands at 126 k-points) on 4 vCPUs, summing to 27 s.", "Together these used 5.9 vCPU-minutes."]}}